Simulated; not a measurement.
{"formula": "V5Sn", "space_group": "Cmmm", "property": "Mössbauer parameters", "of": {"nucleus": "119Sn"}, "method": {"name": "r²SCAN", "program": "dft", "known_error": "In our tests its isomer shifts missed 27 measured ones by 0.12 mm/s on average, and its splittings were typically a quarter off, and too large for tin(II)."}, "notes": ["The parameters are for atoms at rest. Velocities are for the γ ray of 23.87 keV. The splitting has the sign of eQVzz, for the excited level's tabulated quadrupole moment Q of −132 mb (Stone, IAEA, INDC(NDS)-0833, 2021).", "The hyperfine field rests on the calculated magnetic order, leaves out its orbital and dipolar parts, and isn't given as a value. At Sb in Pd₂MnSb it was 15% too large (Phys. Rev. C 13, OSTI 7362589).", "The isomer shift is against CaSnO₃ or SnO₂, from the density at the nucleus by a straight line that is fitted to the measured shifts of 27 sites. How well it ranks similar crystals hasn't been tested.", "Spin–orbit coupling is left out, which can move the gradients at and beside Sn. In our tests it moved some heavy elements' by next to nothing, and Bi's in Bi₂Se₃ by over half.", "The gradients are those of the magnetic state, whose order, uneven filling of the orbitals or slight distortion can give a site a gradient or an asymmetry that the structure's symmetry forbids."], "caution": "The crystal's structure or ground state is in some doubt; see the notes after the results.", "values": {"sites": {"Sn": {"isomer_shift_mm_per_s": 1.47, "quadrupole_splitting_mm_per_s": -0.87, "Vzz_1e21_V_per_m2": 9.55, "asymmetry": 0.79, "Vzz_axis": "along c", "contact_hyperfine_field_T": null}}}, "structure": {"cell": {"a": 4.355, "b": 12.629, "c": 3.191}, "sites": [["V", "2a", 0, 0, 0], ["V", "4i", 0, 0.319, 0], ["V", "4j", 0, 0.163, 0.5], ["Sn", "2c", 0.5, 0, 0.5]], "relaxed_in": "r²SCAN", "starting_structure": "a calculated one from the Alexandria database"}, "ground_state": {"method": "r²SCAN", "program": "dft", "energy_above_hull_meV_per_atom": 37, "magnetic_order": "antiferromagnetic"}, "notes_on_the_results": {"notes": ["At Sn the calculation gives a contact hyperfine field of zero.", "By Löwdin's projections, Sn's valence shell holds 1.33 s and 3.31 p electrons, of which the p orbital along the axis of Vzz holds 0.98 electrons, and the two across it 1.17 each on average. These counts move charge from anions to cations, so they compare only between sites with like neighbours, and to about 0.03 electron. In our tests an imbalance of under 0.2 electron followed the gradient poorly. In a few test crystals an s electron was worth about +3.6 mm/s of shift, and a p electron −0.4.", "The remaining notes are on the crystal's structure and ground state.", "DFT often gives a metal weak moments that the real one lacks, so this one's may not be real."]}, "run_times": {"this_property": ["r²SCAN single point with electric field gradients, 2 runs (12 atoms, spin-polarised): 29 s (480 k-points) and 40 s (1,080 k-points) on 16 vCPUs (AMD EPYC).", "r²SCAN single point (12 atoms, 480 k-points, spin-polarised): 30 s on 16 vCPUs (AMD EPYC).", "Together these used 26 vCPU-minutes."]}}